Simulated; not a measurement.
{"formula": "LaPdP", "space_group": "P-6m2", "property": "Bader charges", "method": {"name": "r²SCAN, with Bader's analysis of the density", "program": "our DFT code", "known_error": "In our tests on over 100 crystals, our DFT code's and VASP's mean charges of an element differed by 0.01 e in the median, and by about 0.3 e at most, in perchlorates, where our DFT code's match a calculation with all the electrons."}, "notes": ["A Bader charge is not an oxidation state: in a salt it's usually smaller, and in an alloy it also counts how the atoms share the space.", "Our own script averages the atoms' charges, and gives any maximum of the density on a bond between two like atoms of a non-metal or metalloid to those atoms.", "Electrons between the atoms, as in an electride, count as an atom's unless the density has a maximum there."], "caution": "The crystal's structure or ground state is in some doubt; see the notes after the results.", "values": {"mean_charges_e": {"La": 1.66, "Pd": -0.62, "P": -1.04}, "mean_basin_volumes_Å3": {"La": 20.9, "Pd": 20.8, "P": 21.8}}, "structure": {"cell": {"a": 4.262, "c": 4.039}, "sites": [["La", "1a", 0, 0, 0], ["Pd", "1d", "1/3", "2/3", 0.5], ["P", "1f", "2/3", "1/3", 0.5]], "relaxed_in": "r²SCAN", "starting_structure": "a calculated one from the Alexandria database"}, "ground_state": {"method": "r²SCAN", "program": "our DFT code", "energy_above_hull_meV_per_atom": 13, "magnetic_order": "none"}, "notes_on_the_results": {"notes": ["The remaining notes are on the crystal's structure and ground state.", "The crystal lies 13 meV per atom above another structure of this formula, one from the Materials Project in space group P6_3/mmc."]}, "run_times": {"this_property": ["Our DFT code, r²SCAN single point with Bader charges (3 atoms, 4,352 k-points): 14 s on 4 vCPUs (AMD EPYC)."]}}